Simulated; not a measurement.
{"formula": "C20H40CoN4O12", "space_group": "P-1", "property": "magnetic ground state among collinear orders", "method": {"name": "r²SCAN+rVV10", "program": "dft", "known_error": "On insulators without a U in our tests, it told rightly whether a magnet has a net moment or is an antiferromagnet in 124 of 135, missed measured ordered moments by 0.4 μB on average, and gave an order to 9 of 22 that really have none. Its competing phases and elements may have used one too. Put on one zero, their energies agreed within 0.13 meV per atom in nine of ten, but about one magnetic run in fifty ended in another state."}, "notes": ["The moments are spins alone, and a site's is that within a sphere whose radius is about 0.4 of its atom's shortest bond.", "A label such as O1 counts that element's sites, in the structure's order.", "Without a U, the gap in r²SCAN+rVV10 of a compound with moments on an open d shell can be several times too narrow."], "caution": "Some of these results are doubtful; see the notes after them.", "values": {"magnetic_order": "ferromagnetic", "kind_of_order_is_decided_in_this_method": false, "net_moment_μB_per_formula_unit": 3.0, "magnetisation_T": 0.053, "site_moments_μB": {"Co": 2.59, "O1": 0.03}}, "structure": {"cell": {"a": 8.148, "b": 8.767, "c": 11.291, "alpha": 79.7, "beta": 70.79, "gamma": 60.61}, "sites": [["N", "2i", 0.1562, 0.4006, 0.6378], ["N", "2i", 0.3995, 0.497, 0.8457], ["H", "2i", -0.0492, 0.6478, 0.5949], ["H", "2i", 0.0652, 0.497, 0.8178], ["H", "2i", 0.108, 0.5365, 0.2209], ["H", "2i", 0.1012, 0.2802, 0.8138], ["H", "2i", 0.1596, 0.5382, 0.4672], ["H", "2i", 0.1797, 0.6331, 0.5848], ["H", "2i", 0.2373, 0.9537, 0.6105], ["H", "2i", 0.3747, 0.2725, 0.928], ["H", "2i", 0.2801, 0.0304, 0.0131], ["H", "2i", 0.3165, 0.4312, 0.0345], ["H", "2i", 0.3337, 0.9558, 0.3795], ["H", "2i", 0.2832, 0.75, 0.7811], ["H", "2i", 0.37, 0.9419, 0.8773], ["H", "2i", 0.3177, 0.1361, 0.6501], ["H", "2i", 0.3162, 0.6324, 0.2718], ["H", "2i", 0.3384, 0.149, 0.2189], ["H", "2i", 0.5651, 0.297, 0.9524], ["H", "2i", 0.4044, 0.2039, 0.3139], ["H", "2i", 0.4852, 0.4534, 0.3429], ["H", "2i", 0.4957, 0.656, 0.311], ["Co", "1a", 0, 0, 0], ["C", "2i", 0.0552, -0.0006, 0.3691], ["C", "2i", 0.0482, 0.4098, 0.7698], ["C", "2i", 0.1113, 0.0014, 0.2288], ["C", "2i", 0.1327, 0.9759, 0.5621], ["C", "2i", 0.1092, 0.5642, 0.5668], ["C", "2i", 0.1874, 0.9755, 0.4323], ["C", "2i", 0.2768, 0.6662, 0.8653], ["C", "2i", 0.2958, 0.2487, 0.5841], ["C", "2i", 0.4141, 0.3667, 0.9466], ["C", "2i", 0.4677, 0.5641, 0.2772], ["O", "2i", -0.0152, 1.0347, 0.8193], ["O", "2i", 0.1627, 0.7282, 0.969], ["O", "2i", 0.2523, 0.0298, 0.9342], ["O", "2i", 0.2484, 0.0385, 0.1683], ["O", "2i", 0.3937, 0.2319, 0.4727], ["O", "2i", 0.417, 0.2023, 0.2253]], "relaxed_in": "r²SCAN+rVV10", "starting_structure": "a measured one from the Crystallography Open Database"}, "ground_state": {"method": "r²SCAN+rVV10", "program": "dft", "energy_above_hull_meV_per_atom": 126}, "notes_on_the_results": {"notes": ["The crystal's relaxation moved far from the starting structure.", "Its volume ends 11% smaller than in the measured structure from which it began. The calculation leaves out thermal and zero-point expansion.", "The magnetic order is undecided, since the lowest states are too close to rank with confidence. One of them has opposed spins and no net moment, and the values are for another. The spins lie 8.1 Å or more apart and hardly couple, so they would be paramagnetic at all but the lowest temperatures.", "This is the lowest state found from 13 collinear starts. With the full k-points, and relaxed only where that promised a gain, the best other state, in which the share of Co–Co pairs that are opposed is all at 8.15 Å, none at 8.55 Å and none at 11.29 Å, lies within 0.1 meV per Co of it.", "Other spin states of Co were relaxed from the one that is given, of a net 3 μB per Co, with any net moment held. They kept its symmetry, so another distortion could lower them. The state of 1 μB lies 474 meV per Co higher."]}}